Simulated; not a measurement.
{"material": "Pd(111) on CaWO₄(112) (scheelite structure)", "family": "metal films on oxides and halides", "design": {"metal": "Pd(111)", "substrate": "CaWO4(112)"}, "interface": "Pd(111) on CaWO₄(112) (scheelite structure)", "metal_structure": "fcc", "model": "A clean film on a clean face, at 0 K. It is strained to a common cell with at least six of its atoms to a layer, and never to a smaller one or a multiple of that, even where the two lattices match, so it usually meets the face at many different sites. The work of adhesion is the work to part them, or twice the metal's surface energy if that is less. The contact angle follows from it by the Young–Dupré equation.", "method": "r²SCAN+rVV10 with PAW at 450 eV, in the DFT code. The learned potential PET-MAD searched for the face's reconstruction and the film's placing, and DFT relaxed the lowest that it found, with the ceramic's lower half held and the film's outer layers rigid. There is no dipole correction. Each material's crystal and surface energy, and an insulator's band edges, were calculated once beforehand, and aren't among this design's timed runs.", "check_against_measurements": {"summary": "The work of adhesion was compared with published wetting, mostly read at second hand (Harding 1970, Ogino 1973, Li 1992, Gladkikh 2015, and others). Nearly all is of liquid drops, whose works were divided by 0.78, the median ratio of the liquids' measured tensions to the calculated surface energies. On 46 pairs, changes were 0.73 J/m² off, against 0.84 for predicting none, but changes of substrate alone were no better than predicting none, and Fe, Co and Ni on silica came out about 1 J/m² too low. So the least change is supported only for a change of metal. A single contact angle, fitted to all pairs, does better, at 0.60. Pairs that reacted in the laboratory were left out, though some are allowed here, such as Ti on MgO. The angle was not scored, and the height and the barrier are unchecked. Three pairs that were found later, on Y₂O₃ and BaTiO₃, were missed by 0.4 to 0.6 J/m², and leave those figures nearly as they are. Only 16 of the listed crystals were compared, so the rest are unchecked, as are films of Sb, Bi and compounds.", "properties": {"work of adhesion": {"bar": "missed, with an error in a change of 0.73 J/m² where at most 0.45 was allowed, and 73% of signs right where 80% were needed", "least_change_taken_as_resolved": "0.8 J/m²"}}, "failed": {"a work of adhesion's change between two substrates": "an error in a change of 0.68 J/m², against a bar of 0.45 and 0.60 for predicting no change"}}, "warnings": ["There is no Hubbard U, and no spin unless the metal is a magnet, so electrons that pass to the oxide's cations are poorly described."], "work_of_adhesion_J_per_m2": 0.75, "work_to_part_J_per_m2": 0.75, "work_to_part_before_sides_relax_J_per_m2": 0.9, "work_to_part_by_PET_MAD_J_per_m2": 0.45, "given_back_as_sides_relax_J_per_m2": {"film": 0.03, "ceramic": 0.12}, "contact_angle_degrees": 127, "metal_surface_energy_J_per_m2": 1.89, "ceramic_surface_energy_mean_of_both_faces_J_per_m2": 0.85, "first_layer_above_highest_ceramic_atom_angstrom": 1.61, "first_layer_to_nearest_ceramic_atom": {"Pd–O": {"least_angstrom": 2.0, "mean_angstrom": 2.82, "film_atoms": 15, "film_atoms_near_the_least": 3, "near_means_within_angstrom": 0.35}, "Pd–Ca": {"least_angstrom": 3.19, "mean_angstrom": 3.83, "film_atoms": 15, "film_atoms_near_the_least": 4, "near_means_within_angstrom": 0.35}, "Pd–W": {"least_angstrom": 3.42, "mean_angstrom": 3.96, "film_atoms": 15, "film_atoms_near_the_least": 7, "near_means_within_angstrom": 0.35}}, "in_the_top_angstrom_of_a_cell_of_the_bare_face": "2 O", "area_angstrom2": 99.3, "film_principal_strains": [0.0319, -0.0215], "angle_as_laid_between_film_shortest_in_plane_bond_and_face_shortest_repeat_degrees": 0.0, "k_mesh": [3, 3, 1], "electron_barrier_with_HSE06_edges_eV": 2.04, "ceramic_HSE06_gap_on_its_mesh_eV": 5.69, "barrier_range_over_the_middle_atoms_eV": 0.61, "barrier_definition": "The bulk's HSE06 conduction edge, lined up on the electrostatic potential at the slab's middle atoms, less the slab's r²SCAN+rVV10 Fermi level. The range is the span of those atoms' line-ups. That span is between single sites of a thin, relaxed slab, and isn't the mean's error. In 173 test designs the innermost atoms alone moved the mean by at most about 0.25 eV.", "bulk_HSE06_and_r2SCAN_edges_seconds_on_16_CPUs": 57, "crystals": ["CaWO₄ is indexed in I41/a, with a = 5.217 Å, c = 11.261 Å, as DFT relaxed it. It started from the Crystallography Open Database's entry 9009627, which PET-MAD relaxed first."], "structure_relaxed_by_PET_MAD": {"cell_angstrom": [[-7.377, 6.731, 0.0], [-7.377, -6.731, 0.0], [0.0, 0.0, 28.927]], "elements": ["O", "O", "O", "O", "O", "O", "O", "O", "Ca", "Ca", "W", "W", "Ca", "Ca", "W", "W", "O", "O", "O", "O", "O", "O", "O", "O", "O", "O", "O", "O", "O", "O", "O", "O", "Ca", "Ca", "Ca", "Ca", "W", "W", "W", "W", "O", "O", "O", "O", "O", "O", "O", "O", "O", "O", "O", "O", "O", "O", "O", "O", "Ca", "Ca", "Ca", "Ca", "W", "W", "W", "W", "O", "O", "O", "O", "O", "O", "O", "O", "Pd", "Pd", "Pd", "Pd", "Pd", "Pd", "Pd", "Pd", "Pd", "Pd", "Pd", "Pd", "Pd", "Pd", "Pd", "Pd", "Pd", "Pd", "Pd", "Pd", "Pd", "Pd", "Pd", "Pd", "Pd", "Pd", "Pd", "Pd", "Pd", "Pd", "Pd", "Pd", "Pd", "Pd", "Pd", "Pd", "Pd", "Pd", "Pd", "Pd", "Pd", "Pd", "Pd", "Pd", "Pd", "Pd", "Pd", "Pd", "Pd", "Pd", "Pd", "Pd", "Pd", "Pd", "Pd", "Pd", "Pd", "Pd", "Pd", "Pd"], "positions_angstrom": [[-9.117, -0.855, 5.5], [-1.74, -0.855, 5.5], [-8.802, -4.587, 6.403], [-8.802, 2.145, 6.403], [-7.004, 4.365, 6.609], [-7.004, -2.366, 6.609], [-5.85, 1.758, 6.784], [-5.85, -4.973, 6.784], [-3.603, 2.586, 7.294], [-10.98, 2.586, 7.294], [-7.329, -4.004, 7.193], [-7.329, 2.727, 7.193], [-13.045, -0.562, 7.32], [-5.668, -0.562, 7.32], [-9.269, -0.667, 7.193], [-1.892, -0.667, 7.193], [-3.421, 0.295, 7.413], [-10.798, 0.295, 7.413], [-9.688, -2.28, 7.883], [-9.688, 4.451, 7.883], [-7.765, 0.026, 7.971], [-0.388, 0.026, 7.971], [-5.164, 4.043, 8.538], [-5.164, -2.688, 8.538], [-7.637, -4.003, 8.974], [-7.637, 2.728, 8.974], [-5.17, 0.037, 9.501], [-12.547, 0.037, 9.501], [-3.374, 2.286, 9.596], [-10.751, 2.286, 9.596], [-9.6, -0.321, 10.017], [-2.223, -0.321, 10.017], [-9.222, -2.698, 10.288], [-9.222, 4.033, 10.288], [-7.377, -6.064, 10.288], [-7.377, 0.667, 10.288], [-5.533, 4.033, 10.288], [-5.533, -2.698, 10.288], [-3.689, 0.667, 10.288], [-11.066, 0.667, 10.288], [-6.988, 5.031, 10.668], [-6.986, -1.7, 10.64], [-5.84, 2.435, 11.011], [-5.842, -4.297, 11.019], [-11.439, -2.086, 11.092], [-4.075, -2.077, 11.107], [-8.939, -4.745, 11.692], [-8.901, 2.005, 11.641], [-4.047, 0.664, 12.038], [-11.414, 0.648, 12.041], [-8.831, -2.039, 12.623], [-8.889, 4.712, 12.53], [-6.869, 0.279, 12.669], [-14.284, 0.266, 12.612], [-5.793, 4.38, 13.16], [-5.847, -2.356, 13.216], [-5.558, 2.098, 13.424], [-5.589, -4.666, 13.404], [-10.965, -1.428, 13.38], [-3.608, -1.464, 13.363], [-9.292, -4.756, 13.454], [-9.25, 2.011, 13.403], [-7.318, -1.329, 13.308], [-7.318, 5.35, 13.175], [-3.36, 2.998, 13.803], [-10.754, 2.947, 13.731], [-2.336, 0.37, 14.066], [-9.524, 0.355, 13.958], [-7.802, -4.253, 14.306], [-7.8, 2.649, 14.238], [-7.593, 5.574, 14.866], [-7.487, -1.105, 15.042], [-15.172, 1.807, 16.616], [-12.708, 0.44, 16.635], [-17.698, 5.826, 16.697], [-15.244, 4.451, 16.809], [-17.667, 0.44, 16.619], [-15.193, -0.89, 16.847], [-12.712, -2.256, 16.673], [-17.706, 3.125, 16.64], [-20.069, -0.906, 16.682], [-17.675, -2.266, 16.691], [-15.201, -3.619, 16.637], [-20.119, 1.777, 16.675], [-12.716, 3.134, 16.681], [-17.7, -4.943, 16.67], [-22.602, 0.447, 16.75], [-16.083, 3.128, 18.924], [-13.632, 1.777, 18.922], [-11.173, 0.439, 18.952], [-16.097, 5.824, 18.998], [-18.53, 1.775, 18.931], [-16.076, 0.446, 18.939], [-13.593, -0.912, 18.98], [-18.542, 4.463, 18.946], [-20.987, 0.433, 18.962], [-18.529, -0.905, 18.934], [-16.08, -2.275, 18.966], [-21.005, 3.125, 18.933], [-20.979, -2.259, 18.974], [-18.54, -3.608, 18.957], [-16.077, -4.954, 18.928], [-16.953, 4.47, 21.18], [-14.494, 3.124, 21.18], [-12.035, 1.778, 21.18], [-9.576, 0.431, 21.18], [-19.412, 3.124, 21.18], [-16.953, 1.778, 21.18], [-14.494, 0.431, 21.18], [-12.035, -0.915, 21.18], [-21.872, 1.778, 21.18], [-19.412, 0.431, 21.18], [-16.953, -0.915, 21.18], [-14.494, -2.261, 21.18], [-21.872, -0.915, 21.18], [-19.412, -2.261, 21.18], [-16.953, -3.607, 21.18], [-15.314, 1.778, 23.427], [-12.855, 0.431, 23.427], [-17.773, 5.816, 23.427], [-15.314, 4.47, 23.427], [-17.773, 0.431, 23.427], [-15.314, -0.915, 23.427], [-12.855, -2.261, 23.427], [-17.773, 3.124, 23.427], [-20.232, -0.915, 23.427], [-17.773, -2.261, 23.427], [-15.314, -3.607, 23.427], [-20.232, 1.778, 23.427], [-12.855, 3.124, 23.427], [-17.773, -4.954, 23.427], [-22.691, 0.431, 23.427]]}, "structure_relaxed_by_DFT": {"cell_angstrom": [[-7.377, 6.731, 0.0], [-7.377, -6.731, 0.0], [0.0, 0.0, 28.927]], "elements": ["O", "O", "O", "O", "O", "O", "O", "O", "Ca", "Ca", "W", "W", "Ca", "Ca", "W", "W", "O", "O", "O", "O", "O", "O", "O", "O", "O", "O", "O", "O", "O", "O", "O", "O", "Ca", "Ca", "Ca", "Ca", "W", "W", "W", "W", "O", "O", "O", "O", "O", "O", "O", "O", "O", "O", "O", "O", "O", "O", "O", "O", "Ca", "Ca", "Ca", "Ca", "W", "W", "W", "W", "O", "O", "O", "O", "O", "O", "O", "O", "Pd", "Pd", "Pd", "Pd", "Pd", "Pd", "Pd", "Pd", "Pd", "Pd", "Pd", "Pd", "Pd", "Pd", "Pd", "Pd", "Pd", "Pd", "Pd", "Pd", "Pd", "Pd", "Pd", "Pd", "Pd", "Pd", "Pd", "Pd", "Pd", "Pd", "Pd", "Pd", "Pd", "Pd", "Pd", "Pd", "Pd", "Pd", "Pd", "Pd", "Pd", "Pd", "Pd", "Pd", "Pd", "Pd", "Pd", "Pd", "Pd", "Pd", "Pd", "Pd", "Pd", "Pd", "Pd", "Pd", "Pd", "Pd", "Pd", "Pd"], "positions_angstrom": [[-9.117, -0.855, 5.5], [-1.74, -0.855, 5.5], [-8.802, -4.587, 6.403], [-8.802, 2.145, 6.403], [-7.004, 4.365, 6.609], [-7.004, -2.366, 6.609], [-5.85, 1.758, 6.784], [-5.85, -4.973, 6.784], [-3.603, 2.586, 7.294], [-10.98, 2.586, 7.294], [-7.329, -4.004, 7.193], [-7.329, 2.727, 7.193], [-13.045, -0.562, 7.32], [-5.668, -0.562, 7.32], [-9.269, -0.667, 7.193], [-1.892, -0.667, 7.193], [-3.421, 0.295, 7.413], [-10.798, 0.295, 7.413], [-9.688, -2.28, 7.883], [-9.688, 4.451, 7.883], [-7.765, 0.026, 7.971], [-0.388, 0.026, 7.971], [-5.164, 4.043, 8.538], [-5.164, -2.688, 8.538], [-7.637, -4.003, 8.974], [-7.637, 2.728, 8.974], [-5.17, 0.037, 9.501], [-12.547, 0.037, 9.501], [-3.374, 2.286, 9.596], [-10.751, 2.286, 9.596], [-9.6, -0.321, 10.017], [-2.223, -0.321, 10.017], [-9.222, -2.698, 10.288], [-9.222, 4.033, 10.288], [-7.377, -6.064, 10.288], [-7.377, 0.667, 10.288], [-5.533, 4.033, 10.288], [-5.533, -2.698, 10.288], [-3.689, 0.667, 10.288], [-11.066, 0.667, 10.288], [-7.004, 5.028, 10.658], [-6.999, -1.706, 10.622], [-5.815, 2.412, 10.966], [-5.818, -4.316, 10.99], [-11.422, -2.07, 11.053], [-4.072, -2.053, 11.086], [-8.937, -4.752, 11.632], [-8.916, 1.991, 11.575], [-4.022, 0.676, 12.044], [-11.398, 0.649, 12.046], [-8.829, -2.071, 12.607], [-8.905, 4.682, 12.495], [-6.858, 0.275, 12.601], [-14.294, 0.257, 12.581], [-5.77, 4.346, 13.018], [-5.84, -2.366, 13.118], [-5.541, 2.082, 13.419], [-5.579, -4.68, 13.408], [-10.948, -1.45, 13.377], [-3.593, -1.485, 13.385], [-9.269, -4.774, 13.402], [-9.238, 1.985, 13.344], [-7.306, -1.332, 13.254], [-7.304, 5.31, 13.089], [-3.337, 2.972, 13.781], [-10.743, 2.911, 13.702], [-2.259, 0.333, 14.005], [-9.44, 0.308, 13.88], [-7.778, -4.244, 14.24], [-7.777, 2.65, 14.136], [-7.511, 5.479, 14.791], [-7.378, -1.092, 14.994], [-15.155, 1.806, 16.532], [-12.697, 0.446, 16.565], [-17.68, 5.83, 16.608], [-15.254, 4.436, 16.704], [-17.643, 0.442, 16.528], [-15.203, -0.874, 16.735], [-12.7, -2.257, 16.613], [-17.694, 3.123, 16.553], [-20.031, -0.911, 16.595], [-17.639, -2.268, 16.614], [-15.178, -3.619, 16.549], [-20.106, 1.772, 16.588], [-12.698, 3.137, 16.617], [-17.671, -4.94, 16.592], [-22.597, 0.458, 16.649], [-16.089, 3.13, 18.836], [-13.644, 1.78, 18.828], [-11.174, 0.444, 18.855], [-16.099, 5.829, 18.892], [-18.535, 1.774, 18.832], [-16.08, 0.443, 18.84], [-13.602, -0.91, 18.875], [-18.539, 4.463, 18.849], [-20.996, 0.43, 18.855], [-18.528, -0.901, 18.832], [-16.076, -2.279, 18.87], [-21.01, 3.123, 18.837], [-20.992, -2.251, 18.864], [-18.545, -3.603, 18.867], [-16.078, -4.952, 18.838], [-16.982, 4.472, 21.072], [-14.523, 3.126, 21.072], [-12.064, 1.78, 21.072], [-9.605, 0.433, 21.072], [-19.442, 3.126, 21.072], [-16.982, 1.78, 21.072], [-14.523, 0.433, 21.072], [-12.064, -0.913, 21.072], [-21.901, 1.78, 21.072], [-19.442, 0.433, 21.072], [-16.982, -0.913, 21.072], [-14.523, -2.259, 21.072], [-21.901, -0.913, 21.072], [-19.442, -2.259, 21.072], [-16.982, -3.605, 21.072], [-15.343, 1.78, 23.319], [-12.884, 0.433, 23.319], [-17.802, 5.818, 23.319], [-15.343, 4.472, 23.319], [-17.802, 0.433, 23.319], [-15.343, -0.913, 23.319], [-12.884, -2.259, 23.319], [-17.802, 3.126, 23.319], [-20.261, -0.913, 23.319], [-17.802, -2.259, 23.319], [-15.343, -3.605, 23.319], [-20.261, 1.78, 23.319], [-12.884, 3.126, 23.319], [-17.802, -4.952, 23.319], [-22.72, 0.433, 23.319]]}, "run_times": ["search of a film's placings with PET-MAD (132 atoms): 141 s on 16 vCPUs (Intel Xeon).", "r²SCAN+rVV10 relaxation of a slab, 5 runs (60 to 132 atoms): 47 to 668 s each on 16 vCPUs (AMD EPYC, Intel Xeon).", "r²SCAN+rVV10 levels of a slab (132 atoms): 227 s on 16 vCPUs (Intel Xeon)."]}